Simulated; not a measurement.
{"formula": "AuSn2P", "space_group": "R3m", "property": "plasma frequency and Fermi velocity", "method": {"name": "r²SCAN", "program": "The DFT code and BoltzTraP2 26.3.1", "known_error": "In our tests on 28 metals, its plasma frequencies missed the measured ones by 13% in the median and were mostly too high, most of all in the magnets Fe and FeSn, at 1.7 and 2.6 times the measured."}, "notes": ["BoltzTraP2 interpolated the bands from 598 irreducible k-points. The sums over the Fermi surface are at 300 K, without spin–orbit coupling. The plasma frequency is Drude's, unscreened. All electrons are taken to have one mean free path λ, which isn't calculated. Correlations that make electrons heavier are left out."], "caution": "The crystal's structure or ground state is in some doubt; see the notes after the results.", "structure": {"cell": {"a": 3.794, "c": 21.604}, "sites": [["Au", "3a", 0, 0, 0], ["Sn", "3a", 0, 0, 0.2415], ["Sn", "3a", 0, 0, 0.4183], ["P", "3a", 0, 0, 0.8302]], "relaxed_in": "r²SCAN", "starting_structure": "a calculated one from the Alexandria database"}, "values": {"plasma_frequency_eV": 6.66, "rms_fermi_velocity_1e5_m_per_s": 11.0, "resistivity_times_mean_free_path_1e-16_ohm_m2": 12.7, "lowest_plasma_frequency_eV": 6.25, "highest_plasma_frequency_eV": 7.41, "resistivity_times_mean_free_path_along_best_axis_1e-16_ohm_m2": 10.6, "resistivity_times_mean_free_path_along_worst_axis_1e-16_ohm_m2": 14.1}, "ground_state": {"method": "r²SCAN", "program": "dft", "energy_above_hull_meV_per_atom": 122, "magnetic_order": "none"}, "notes_on_the_results": {"notes": ["The plasma frequency is 6.25 eV in the ab plane and 7.41 along c, with a root mean square of 6.66. On their own k-mesh, these sums have 0.31 states per eV and atom at the Fermi level.", "The resistivity times λ is 14.1 × 10⁻¹⁶ Ω m² in the ab plane and 10.6 along c, with a harmonic mean of 12.7.", "The remaining notes are on the crystal's structure and ground state.", "Another structure of this formula, one from Alexandria in space group R-3m, lies 85 meV per atom below the crystal."]}, "run_times": {"this_property": ["r²SCAN single point with band energies, 5 runs (4 atoms, 578 k-points): from 21 s (bands at 98 k-points) to 53 s (bands at 598 k-points) on 4 vCPUs (Intel Xeon), summing to 2.9 min.", "BoltzTraP2, band interpolation and Boltzmann transport, 3 runs (4 atoms, 3 bands): from 8 s (98 irreducible k-points) to 8 s (598 irreducible k-points) on 4 vCPUs (AMD EPYC), summing to 24 s.", "Together these used 13 vCPU-minutes."]}}